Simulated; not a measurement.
{"formula": "TlAgTe2", "space_group": "I-4m2", "property": "relaxed structure and ground state", "method": {"name": "PBE", "program": "VASP 6.6.1", "in_general": "The crystal is relaxed with density functional theory in VASP, a plane-wave PAW code, using PBE, a GGA functional, with spin. DFT starts from a learned potential's guess (PET-MAD or PET-OMat) where that lies near the starting structure, and from the starting structure too where the guess goes far. A few collinear magnetic orders are tried wherever a moment survives, and the relaxation keeps the starting symmetry unless such an order lowers it. All this is at 0 K, for perfectly ordered crystals, without zero-point energy, spin–orbit coupling, a Hubbard U or long-range dispersion forces. VASP gives the energies, forces and stresses, and our own optimiser moves the atoms and the cell, with the stress corrected for the finite cutoff."}, "caution": "Some of these results are doubtful; see the notes after them.", "values": {"volume_Å3_per_atom": 30.24, "density_g_per_cm3": 7.79, "formation_energy_eV_per_atom": -0.032, "band_gap_eV": 0.0, "magnetic_order": "none"}, "structure": {"cell": {"a": 3.57, "c": 18.983}, "sites": [["Tl", "2a", 0, 0, 0], ["Ag", "2c", 0, 0.5, 0.25], ["Te", "4e", 0, 0, 0.3651]], "relaxed_in": "PBE", "starting_structure": "a calculated one from the Materials Project", "before_relaxation": {"space_group": "I-4m2", "cell": {"a": 3.569, "c": 19.01}, "sites": [["Tl", "2a", 0, 0, 0], ["Ag", "2c", 0, 0.5, 0.25], ["Te", "4e", 0, 0, 0.3653]]}}, "notes_on_the_results": {"notes": ["Relaxed TlAgTe₂: space group I-4m2, 4 atoms in the primitive cell, 30.24 Å³ per atom, 7.79 g/cm³", "Neighbours: Tl has 4 Tl at 3.57 Å and 8 Te at 3.60 Å. Ag has 4 Te at 2.82 Å and 4 Ag at 3.57 Å. Te has 2 Ag at 2.82 Å (79° apart) and 4 Tl at 3.60 Å.", "Formation energy: −0.032 eV per atom, from hcp Tl (space group P6_3/mmc), fcc Ag (space group Fm-3m) and trigonal Te (space group P3_121).", "Magnetism: no moments. No lower state came from starting with parallel spins.", "Band gap (PBE): none, so it is a metal. The density of states at the Fermi level, averaged over about 0.1 eV, is 0.41 per eV per atom."], "on_the_method": {"caveats": ["This structure dates from 1964 and is doubtful: its published cell changes greatly when it is relaxed."]}}, "run_times": {"this_calculation": ["The learned potential PET-MAD, first guess at the structure, which DFT may not use (4 atoms): 10 s on 4 vCPUs (AMD EPYC).", "VASP, PBE single point, 3 runs (4 atoms, light settings): from 12 s (49 k-points, spin-polarised) to 20 s (243 k-points, spin-polarised) on 16 vCPUs, summing to 47 s.", "The learned potential PET-OMat, finite-difference Hessian to precondition DFT's relaxation, 2 runs (4 atoms): 7 s each on 4 vCPUs (AMD EPYC).", "VASP, PBE relaxation, 2 runs (4 atoms, 4 steps): 46 s (243 k-points) and 2.0 min (1,125 k-points) on 16 vCPUs.", "VASP, PBE single point with band energies (4 atoms, 512 k-points, bands at 127 k-points): 53 s on 16 vCPUs (AMD EPYC).", "Together these used 73 vCPU-minutes."]}}